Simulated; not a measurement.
{"formula": "GeV2O6", "space_group": "P-1", "property": "band gap and magnetic moments under pressure", "method": {"name": "r²SCAN+U (U = 1 eV on V), from cells of slightly less and more volume with the shape and atoms relaxed, at 0 K", "program": "dft", "known_error": "In our tests of r²SCAN on nine mostly stiff crystals without moments, the gap's dE/d ln V was on average 1.0 eV from the measured one and its dE/dP 7 meV per GPa, though a soft crystal's error per GPa can be many times that, and those tests say nothing of a magnet's slopes."}, "notes": ["The remaining notes are on the crystal's structure and ground state.", "r²SCAN+U can choose the wrong magnetic order, or give one to a crystal that really has none.", "A U can give moments to a compound with one d electron that really has none, as it does the metal SrVO₃, and VO₂, whose ions really pair."], "caution": "Some of these results are doubtful; see the notes after them.", "structure": {"cell": {"a": 2.872, "b": 4.644, "c": 7.082, "alpha": 87, "beta": 80.5, "gamma": 88.59}, "sites": [["Ge", "1a", 0, 0, 0], ["V", "2i", 0.327, 0.4679, 0.3147], ["O", "2i", 0.0678, 0.3112, 0.8108], ["O", "2i", 0.2268, 0.7052, 0.5499], ["O", "2i", 0.4414, 0.1736, 0.1258]], "relaxed_in": "r²SCAN+U (U = 1 eV on V)", "starting_structure": "a calculated one from the Alexandria database"}, "values": {"gap_slope_with_pressure_meV_per_GPa": null, "gap_slope_with_log_volume_eV": null, "least_direct_gap_slope_with_log_volume_eV": null, "log_moment_slope_with_log_volume": 0.41, "hydrostatic_bulk_modulus_GPa": 132}, "ground_state": {"method": "r²SCAN+U", "program": "dft", "energy_above_hull_meV_per_atom": 58, "band_gap_eV": 0.45, "magnetic_order": "ferromagnetic", "kind_of_order_is_decided_in_this_method": false}, "notes_on_the_results": {"notes": ["With 2% less and more volume (steps of 0.02 in ln V), and the shape and atoms relaxed, in the same magnetic order, the pressure changes by +2.83 and −2.45 GPa, which is a bulk modulus of 132 GPa. Each 1% of volume changes a by 0.18%, b by 0.54% and c by 0.24%, and the angles too.", "The r²SCAN+U gap changes by −19 meV when squeezed and by +31 meV when stretched. Those make no single slope. The squeezed side alone gives a dE/d ln V of 0.95 eV and the stretched side 1.56, and neither counts as a result.", "The least direct gap changes by −12 meV when squeezed and by +45 meV when stretched. Those make no single slope. The squeezed side alone gives a dE/d ln V of 0.58 eV and the stretched side 2.27, and neither counts as a result.", "The integral of the spin density's size, which is 0.27 μB per atom, changes by −0.78% when squeezed and by +0.84% when stretched, so d ln m/d ln V is 0.41. The net moment doesn't change.", "The remaining notes are on the crystal's structure and ground state.", "The magnetic order is undecided, since the lowest states are too close to rank with confidence.", "The gap depends on the order: in r²SCAN+U and on the same k-points, another state, with opposed spins and no net moment, has a gap that is 0.18 eV wider."]}, "run_times": {"this_property": ["r²SCAN+U relaxation in a fixed cell, 9 runs (9 atoms, 416 k-points, spin-polarised): from 11 s (1 step) to 50 s (7 steps) on 16 vCPUs (AMD EPYC), summing to 4.9 min.", "r²SCAN+U single point with band energies, 3 runs (9 atoms, 416 k-points, spin-polarised): from 10 s (bands at 128 k-points) to 13 s (bands at 124 k-points) on 16 vCPUs (AMD EPYC), summing to 36 s.", "Together these used 88 vCPU-minutes."]}}